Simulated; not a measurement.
{"formula": "Sc2CuZn3", "space_group": "Pmm2", "property": "plasma frequency and Fermi velocity", "method": {"name": "r²SCAN", "program": "The DFT code and BoltzTraP2 26.3.1", "known_error": "In our tests on 28 metals, its plasma frequencies missed the measured ones by 13% in the median and were mostly too high, most of all in the magnets Fe and FeSn, at 1.7 and 2.6 times the measured."}, "notes": ["BoltzTraP2 interpolated the bands from 2288 irreducible k-points. The sums over the Fermi surface are at 300 K, without spin–orbit coupling. The plasma frequency is Drude's, unscreened. All electrons are taken to have one mean free path λ, which isn't calculated. Correlations that make electrons heavier are left out."], "values": {"plasma_frequency_eV": 4.59, "rms_fermi_velocity_1e5_m_per_s": 5.17, "resistivity_times_mean_free_path_1e-16_ohm_m2": 13.0, "lowest_plasma_frequency_eV": 3.54, "highest_plasma_frequency_eV": 6.11, "resistivity_times_mean_free_path_along_best_axis_1e-16_ohm_m2": 7.89, "resistivity_times_mean_free_path_along_worst_axis_1e-16_ohm_m2": 20.3}, "structure": {"cell": {"a": 3.141, "b": 4.282, "c": 7.427}, "sites": [["Sc", "1a", 0, 0, 0], ["Sc", "1b", 0, 0.5, 0.4777], ["Cu", "1c", 0.5, 0, 0.3216], ["Zn", "1c", 0.5, 0, 0.653], ["Zn", "1d", 0.5, 0.5, 0.1557], ["Zn", "1d", 0.5, 0.5, 0.8205]], "relaxed_in": "r²SCAN", "starting_structure": "a calculated one from the Alexandria database"}, "ground_state": {"method": "r²SCAN", "program": "dft", "energy_above_hull_meV_per_atom": 14, "magnetic_order": "none"}, "notes_on_the_results": {"notes": ["The plasma frequency is 6.11 eV along a, 3.64 along b and 3.54 along c, with a root mean square of 4.59. On their own k-mesh, these sums have 0.50 states per eV and atom at the Fermi level.", "The resistivity times λ is 7.89 × 10⁻¹⁶ Ω m² along a, 18.0 along b and 20.3 along c, with a harmonic mean of 13.0."]}, "run_times": {"this_property": ["r²SCAN single point with band energies (6 atoms, 432 k-points, bands at 138 k-points): 16 s on 4 vCPUs (AMD EPYC).", "r²SCAN single point with band energies, 7 runs (6 atoms, 432 k-points): from 9 s (bands at 320 k-points) to 15 s (bands at 1,144 k-points) on 16 vCPUs (AMD EPYC), summing to 79 s.", "BoltzTraP2, band interpolation and Boltzmann transport, 4 runs (6 atoms): from 5 s (6 bands, 138 irreducible k-points) to 31 s (7 bands, 2,288 irreducible k-points) on 4 vCPUs (AMD EPYC), summing to 53 s.", "Together these used 26 vCPU-minutes."]}}